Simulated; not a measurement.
{"formula": "Cu2Mo(NH3)4(CN)8", "space_group": "Fdd2", "property": "band gap", "method": {"name": "HSE06, without phonons or spin–orbit coupling", "program": "dft", "known_error": "In our tests on 44 magnetic insulators of 3d metals, HSE06 missed the measured gap, mostly an edge of absorption, by 0.7 eV on average, and was usually too wide."}, "notes": ["Excitations within a partly filled d shell can absorb light far below this gap.", "The remaining notes are on the crystal's structure and ground state.", "r²SCAN+rVV10 can choose the wrong magnetic order, or give one to a crystal that really has none."], "caution": "The crystal's structure or ground state is in some doubt; see the notes after the results.", "structure": {"cell": {"a": 16.156, "b": 22.655, "c": 8.967}, "sites": [["Cu", "16b", 0.0656, 0.2079, -0.0015], ["Mo", "8a", 0, 0, 0.2179], ["C", "16b", 0.0143, 0.4414, 0.907], ["C", "16b", 0.0298, 0.0861, 0.1404], ["C", "16b", 0.0773, 0.4848, 0.5282], ["C", "16b", 0.1259, 0.0049, 0.2853], ["N", "16b", 0.018, 0.1737, 0.8094], ["N", "16b", 0.0247, 0.4112, 0.0105], ["N", "16b", 0.0511, 0.1306, 0.0891], ["N", "16b", 0.0549, 0.2588, 0.5696], ["N", "16b", 0.0938, 0.285, 0.8984], ["N", "16b", 0.1165, 0.4807, 0.4204], ["H", "16b", -0.0191, 0.2026, 0.7541], ["H", "16b", 0.0164, 0.3627, 0.3332], ["H", "16b", 0.0632, 0.1617, 0.7365], ["H", "16b", 0.07, 0.2885, 0.7936], ["H", "16b", 0.0708, 0.3195, 0.959], ["H", "16b", 0.094, 0.0411, 0.6376]], "relaxed_in": "r²SCAN+rVV10", "starting_structure": "a measured one from the Crystallography Open Database"}, "values": {"band_gap_eV": 2.97, "gap_type": "direct", "valence_top_at": "Γ", "conduction_bottom_at": "Γ", "least_direct_gap_eV": 2.97, "sizes_of_the_largest_moments_within_atomic_spheres_μB": {"Cu": 0.74}}, "ground_state": {"method": "r²SCAN+rVV10", "program": "dft", "energy_above_hull_meV_per_atom": 269, "band_gap_eV": 1.23, "magnetic_order": "ferromagnetic", "kind_of_order_is_decided_in_this_method": false}, "notes_on_the_results": {"notes": ["Both edges belong to the minority spin.", "The remaining notes are on the crystal's structure and ground state.", "The magnetic order is undecided, since the lowest states are too close to rank with confidence.", "The gap depends on the order: in r²SCAN+rVV10 and on the same k-points, another state, with opposed spins and no net moment, has a gap that is 0.06 eV wider."]}, "run_times": {"this_property": ["HSE06 single point with band energies (70 atoms, 12 k-points, bands at 4 k-points, spin-polarised): 2.3 min on 32 vCPUs (AMD EPYC)."]}}